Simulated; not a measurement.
{"formula": "EuAl3AmO7", "space_group": "Cmm2", "property": "electric field gradients and quadrupole couplings", "method": {"name": "r²SCAN", "program": "dft", "known_error": "In our tests on 74 crystals, none a known magnet or with a U, 83 quadrupole couplings lay typically 10% from the measured ones, but small ones can be far off, and in four salts with nearly degenerate d orbitals Fe's Mössbauer splittings were mostly 1.6 to 3 times too large."}, "notes": ["The gradients are for atoms at rest. Vzz is the tensor's principal value of largest size. A coupling is the size of eQVzz/h, for the isotope's tabulated quadrupole moment Q (Stone, IAEA, INDC(NDS)-0833, 2021). A site's number counts its element's sites in the structure's order.", "Spin–orbit coupling is left out, which can move the gradients at and beside Eu and Am. In our tests it moved some heavy elements' by next to nothing, and Bi's in Bi₂Se₃ by over half.", "The gradients are those of the magnetic state, whose order, uneven filling of the orbitals or slight distortion can give a site a gradient or an asymmetry that the structure's symmetry forbids. Where it makes a site's atoms differ, the largest is given. An NQR line leaves out the hyperfine field of that order, which would split it.", "The remaining notes are on the crystal's structure and ground state.", "Nearly all the compounds of Am from which the hull is built are copies of like elements' compounds, so a missing competing phase is likelier than usual.", "r²SCAN can make the volume of a compound of divalent Eu 5% too small.", "A partly filled 5f shell has several states in r²SCAN, and a calculation can end in one that is up to 0.1 eV per atom above the lowest, with another gap and another ranking of the magnetic orders. In our tests against measurement, r²SCAN bound trivalent americium too weakly, by about 0.8 eV for each Am atom, and tetravalent by 0.4. So it can make americium divalent where it really isn't.", "The ground state's moments on americium are the spins alone, without the orbital moments that spin–orbit coupling brings. In trivalent americium, the usual kind, the orbital moment cancels the spin, so americium may really have no moment.", "r²SCAN can give a metal moments that are too large, or that the real one lacks, and can choose the wrong order."], "caution": "Some of these results are doubtful; see the notes after them.", "structure": {"cell": {"a": 11.071, "b": 11.075, "c": 5.185}, "sites": [["Eu", "4e", 0, 0.1613, 0], ["Al", "4c", 0.25, 0.25, 0.4881], ["Al", "4d", 0.1436, 0, 0.5271], ["Al", "4e", 0, 0.3564, 0.4507], ["Am", "4d", 0.3381, 0, 0.9774], ["O", "2a", 0, 0, 0.6634], ["O", "2b", 0, 0.5, 0.3127], ["O", "4d", 0.1428, 0, 0.1926], ["O", "4e", 0, 0.3611, 0.7856], ["O", "8f", 0.1245, 0.2877, 0.2976], ["O", "8f", 0.2136, 0.1243, 0.6804]], "relaxed_in": "r²SCAN", "starting_structure": "a guess, made by putting other elements into another crystal's structure, with its cell estimated from like compounds, by learned potentials and a fit to DFT's volumes"}, "values": {"sites": {"Eu": {"Vzz_1e21_V_per_m2": null}, "Al1": {"Vzz_1e21_V_per_m2": 0.67, "asymmetry": 0.48, "Vzz_axis": "along c", "isotope": "27Al", "quadrupole_coupling_size_MHz": 2.39, "highest_NQR_line_MHz": 0.687}, "Al2": {"Vzz_1e21_V_per_m2": -1.75, "asymmetry": 0.13, "Vzz_axis": "along c (towards a neighbouring O)", "isotope": "27Al", "quadrupole_coupling_size_MHz": 6.19, "highest_NQR_line_MHz": 1.85}, "Al3": {"Vzz_1e21_V_per_m2": -1.72, "asymmetry": 0.15, "Vzz_axis": "towards a neighbouring O", "isotope": "27Al", "quadrupole_coupling_size_MHz": 6.1, "highest_NQR_line_MHz": 1.82}, "Am": {"Vzz_1e21_V_per_m2": null}, "O1": {"Vzz_1e21_V_per_m2": 1.05, "asymmetry": 0.97, "isotope": "17O", "quadrupole_coupling_size_MHz": 0.649, "highest_NQR_line_MHz": 0.173}, "O2": {"Vzz_1e21_V_per_m2": -0.89, "asymmetry": 0.89, "isotope": "17O", "quadrupole_coupling_size_MHz": 0.551, "highest_NQR_line_MHz": 0.148}, "O3": {"Vzz_1e21_V_per_m2": 1.2, "asymmetry": 0.15, "isotope": "17O", "quadrupole_coupling_size_MHz": 0.743, "highest_NQR_line_MHz": 0.222}, "O4": {"Vzz_1e21_V_per_m2": 1.52, "asymmetry": 0.57, "isotope": "17O", "quadrupole_coupling_size_MHz": 0.94, "highest_NQR_line_MHz": 0.267}, "O5": {"Vzz_1e21_V_per_m2": -1.55, "asymmetry": 0.77, "isotope": "17O", "quadrupole_coupling_size_MHz": 0.961, "highest_NQR_line_MHz": 0.264}, "O6": {"Vzz_1e21_V_per_m2": -1.42, "asymmetry": 0.95, "isotope": "17O", "quadrupole_coupling_size_MHz": 0.878, "highest_NQR_line_MHz": 0.234}}}, "ground_state": {"method": "r²SCAN", "program": "dft", "energy_above_hull_meV_per_atom": 0, "magnetic_order": "ferromagnetic", "kind_of_order_is_decided_in_this_method": false}, "notes_on_the_results": {"notes": ["In 10²¹ V/m², Vzz comes out as −18.8 (asymmetry 0.08) at Eu. That isn't given as a value, since the f shell isn't half full, and this calculation can't be relied on for which of its orbitals are filled.", "In 10²¹ V/m², Vzz comes out as −45.2 (asymmetry 0.23) at Am. That isn't given as a value, since the f shell may be partly filled, and this calculation can't be relied on for which of its orbitals are filled.", "By Löwdin's projections, Al1's p orbital along the axis of Vzz holds 0.39 electrons, and the two across it 0.41 each on average; Al2's p orbital along the axis of Vzz holds 0.44 electrons, and the two across it 0.40 each on average; Al3's p orbital along the axis of Vzz holds 0.44 electrons, and the two across it 0.40 each on average. These counts move charge from anions to cations, so they compare only between sites with like neighbours, and to about 0.03 electron. In our tests an imbalance of under 0.2 electron followed the gradient poorly.", "At O1, O2, O3, O4, O5 and O6, a coarser mesh of k-points may change the gradient by up to a quarter, or by 0.04 × 10²¹ V/m² where it is small.", "Where the asymmetry is near 1, Vzz's sign and axis say little.", "The remaining notes are on the crystal's structure and ground state.", "The magnetic order is undecided, since the lowest states are too close to rank with confidence.", "The ground state's Fermi level lies less than 0.1 eV below a gap of about 1.2 eV, with 2 holes between them for every 24 atoms. r²SCAN puts europium's filled 4f states too high, which often closes a gap, and then makes its magnetic order unreliable. In that functional the crystal's electrons nearly fill whole bands, so the real one may well be a semiconductor. r²SCAN puts the filled 5f levels of americium too high and the empty ones too low, which can close a gap, and then makes its magnetic order unreliable. Such salts are usually insulators, so the real crystal may well have a gap."]}, "run_times": {"this_property": ["r²SCAN single point with electric field gradients, 2 runs (24 atoms, spin-polarised): 4.5 min (300 k-points) and 4.8 min (576 k-points) on 16 vCPUs (Intel Xeon).", "r²SCAN single point (24 atoms, 384 k-points, spin-polarised): 8.2 min on 16 vCPUs (Intel Xeon).", "Together these used 4.7 vCPU-hours."]}}